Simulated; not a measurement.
{"formula": "TbNiSb", "space_group": "F-43m", "property": "refractive index and optical absorption", "method": {"name": "r²SCAN by independent particles, moved to HSE06's gap, without excitons, local fields, phonons or spin–orbit coupling", "program": "our DFT code"}, "notes": ["The 4f electrons of Tb are held in the core, so every transition from or to them is missing, and the real crystal can absorb light below these onsets.", "The onsets share the error of HSE06's gap. In our tests on eight compounds of Cr, Fe, Co or Ni without moments, HSE06's gap was always wider than the measured one, by 0.5 to 2.3 eV, about as much as it lay above plain r²SCAN's.", "Coordinates of k are in the reciprocal axes of the conventional cell.", "The remaining notes are on the crystal's structure and ground state.", "Tb is calculated as trivalent, with its 4f electrons held in the core, so their moment and levels are left out. Its PAW file is pslibrary's, regenerated with an added f projector that was set by agreement with VASP.", "The ground state's values with spin–orbit coupling are our DFT code's without it, plus the changes that VASP finds in r²SCAN, since our DFT code can't add it with our PAW files that hold 4f electrons in the core."], "caution": "Some of these results are doubtful; see the notes after them.", "structure": {"cell": {"a": 6.333}, "sites": [["Tb", "4a", 0, 0, 0], ["Ni", "4c", 0.25, 0.25, 0.25], ["Sb", "4b", 0.5, 0.5, 0.5]], "relaxed_in": "r²SCAN", "starting_structure": "a measured one from the Crystallography Open Database"}, "values": {"refractive_index_at_long_wavelengths": 4.0, "electronic_permittivity": 16.0, "refractive_index_at_589_nm": 4.42, "abbe_number": null, "onset_of_direct_absorption_at_1_per_μm_eV": 1.54, "onset_above_band_gap_eV": 1.08, "onset_of_direct_absorption_at_10_per_μm_eV": 1.58, "direct_absorption_at_589_nm_per_μm": 46, "efficiency_of_an_ideal_solar_cell_0.5_μm_thick_by_direct_absorption_percent": 4.9}, "ground_state": {"method": "r²SCAN", "program": "our DFT code", "energy_above_hull_meV_per_atom": 0, "magnetic_order_without_4f_moments": "none"}, "notes_on_the_results": {"notes": ["Every transition is moved up by 0.21 eV, which makes the least direct gap 1.54 eV, as in HSE06. The band gap in HSE06 is 0.47 eV, and without phonons nothing is absorbed between the two.", "The transition across r²SCAN's least direct gap, at a point near k = (0.17, 0.06, 0), is allowed: its Kane energy 2|p|²/m is 1.82 eV, as a mean over polarisations. Another strong transition lies only 0.14 eV higher, and isn't counted.", "Up to 9 eV, the mean ε₂, smoothed, has peaks of 20 at 2.0 eV, 16 at 4.4 eV and 13 at 5.3 eV.", "Light of 589 nm lies above the direct gap, so the index there is the real part of a complex one, which we haven't tested and which can change fast with the wavelength. The index doesn't rise from 656 nm to 486, where it is 5.25 and 3.81, so it has no Abbe number.", "Sunlight (AM1.5G) offers 66.8 mA/cm² above the band gap of 0.47 eV, of which a film 500 nm thick on a mirror, with no reflection at its front, absorbs 27.5 by direct transitions. With only the radiative loss of a perfect absorber with that gap, a film's efficiency would be 4.9%. With so indirect a gap a real film also absorbs with a phonon's help, as silicon does, and could be far more efficient.", "Spin–orbit coupling, which is left out, narrows the least direct gap by an estimated 0.08 eV, and may move the onsets by as much.", "The remaining notes are on the crystal's structure and ground state.", "Learned potentials relaxed some other structures of this formula and put them higher, and DFT didn't calculate them, so one may still be lower.", "Without spin–orbit coupling, a narrow gap in r²SCAN of a compound of Sb, Te, Hg or Tl can be too wide as well as too narrow."], "on_the_method": {"known_error": "We have no test with 4f electrons held in the core, and in our tests on 54 other crystals with direct gaps over 1.2 eV, it missed the refractive index measured below the gap by 3% on average."}}, "run_times": {"this_property": ["Our DFT code, HSE06 single point with band energies (3 atoms, 6×6×6 k-mesh, bands at 1 k-point): 18 s on 16 vCPUs (AMD EPYC).", "Our DFT code, r²SCAN single point with independent-particle optics, 2 runs (3 atoms, 8×8×8 k-mesh): 7 s (1 k-point for the optics, 16 empty bands) and 15 s (23 empty bands) on 4 vCPUs (AMD EPYC).", "Together these used 6.3 vCPU-minutes."]}}